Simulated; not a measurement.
{"formula": "PbO", "space_group": "P6_3mc", "property": "Bader charges", "method": {"name": "r²SCAN+rVV10, with Bader's analysis of the density", "program": "our DFT code", "known_error": "In our tests on over 100 crystals, our DFT code's and VASP's mean charges of an element differed by 0.01 e in the median, and by about 0.3 e at most, in perchlorates, where our DFT code's match a calculation with all the electrons."}, "notes": ["A Bader charge is not an oxidation state: in a salt it's usually smaller, and in an alloy it also counts how the atoms share the space.", "Our own script averages the atoms' charges, and gives any maximum of the density on a bond between two like atoms of a non-metal or metalloid to those atoms.", "The values leave out spin–orbit coupling.", "The remaining notes are on the crystal's structure and ground state.", "The gap in r²SCAN+rVV10 is typically 20 to 30% too narrow, by our tests."], "caution": "The crystal's structure or ground state is in some doubt; see the notes after the results.", "structure": {"cell": {"a": 3.982, "c": 12.191}, "sites": [["Pb", "2a", 0, 0, 0], ["Pb", "2b", "1/3", "2/3", 0.2338], ["O", "2a", 0, 0, 0.1843], ["O", "2b", "1/3", "2/3", 0.05]], "relaxed_in": "r²SCAN+rVV10", "starting_structure": "a calculated one from the Alexandria database"}, "values": {"mean_charges_e": {"Pb": 1.23, "O": -1.23}, "mean_basin_volumes_Å3": {"Pb": 27.0, "O": 14.8}}, "ground_state": {"method": "r²SCAN+rVV10", "program": "our DFT code", "energy_above_hull_meV_per_atom": 87, "magnetic_order": "none"}, "notes_on_the_results": {"notes": ["The remaining notes are on the crystal's structure and ground state.", "The crystal lies 87 meV per atom above another structure of this formula, a measured one (COD 9012701) in space group P4/nmm."]}, "run_times": {"this_property": ["Our DFT code, r²SCAN+rVV10 single point with Bader charges (8 atoms, 300 k-points): 18 s on 4 vCPUs (AMD EPYC)."]}}